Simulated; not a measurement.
{"formula": "Cs2Cu(SeO4)2·4H2O", "space_group": "P2_1/c", "property": "magnetic ground state among collinear orders", "method": {"name": "r²SCAN", "program": "dft", "known_error": "On insulators without a U in our tests, it told rightly whether a magnet has a net moment or is an antiferromagnet in 124 of 135, missed measured ordered moments by 0.4 μB on average, and gave an order to 9 of 22 that really have none. Its competing phases and elements may have used any of our builds. Put on one zero, their energies agreed within 0.13 meV per atom in nine of ten, but about one magnetic run in fifty ended in another state."}, "notes": ["The moments are spins alone, and a site's is that within a sphere whose radius is about 0.4 of its atom's shortest bond.", "A label such as O1 counts that element's sites, in the structure's order."], "caution": "Some of these results are doubtful; see the notes after them.", "structure": {"cell": {"a": 7.483, "b": 7.944, "c": 11.983, "beta": 110.22}, "sites": [["Cs", "4e", 0.2885, 0.1196, 0.7435], ["Cu", "2a", 0, 0, 0], ["H", "4e", 0.1681, 0.1474, 0.4338], ["H", "4e", 0.1845, 0.549, 0.7192], ["H", "4e", 0.2646, 0.6603, 0.6347], ["H", "4e", 0.3204, 0.2315, 0.015], ["Se", "4e", 0.2643, 0.7133, 0.9308], ["O", "4e", 0.1019, 0.633, 0.3971], ["O", "4e", 0.1582, 0.5462, 0.8542], ["O", "4e", 0.184, 0.2412, 0.9705], ["O", "4e", 0.2157, 0.5477, 0.6452], ["O", "4e", 0.3391, 0.6743, 0.0744], ["O", "4e", 0.4372, 0.7257, 0.3858]], "relaxed_in": "r²SCAN", "starting_structure": "a measured one from the Crystallography Open Database"}, "values": {"magnetic_order": "ferromagnetic", "kind_of_order_is_decided_in_this_method": false, "net_moment_μB_per_formula_unit": 1.0, "magnetisation_T": 0.035, "site_moments_μB": {"Cu": 0.73, "O1": 0.05}, "list_of_orders": [{"order": "parallel spins", "energy_meV_per_magnetic_atom": 0}, {"order": "spins opposed in all of the Cu–Cu pairs at 7.19 Å and none at 7.48 Å", "energy_meV_per_magnetic_atom": 0.0}, {"order": "spins opposed in none of the Cu–Cu pairs at 7.19 Å and all at 7.48 Å", "energy_meV_per_magnetic_atom": 0.0}, {"order": "spins opposed in all of the Cu–Cu pairs at 7.19 Å and all at 7.48 Å", "energy_meV_per_magnetic_atom": 0.1}]}, "ground_state": {"method": "r²SCAN", "program": "dft", "energy_above_hull_meV_per_atom": 0}, "notes_on_the_results": {"notes": ["By their coarse meshes of k-points, the list's energies can be several meV off.", "The magnetic order is undecided, since the lowest states are too close to rank with confidence. One of them has opposed spins and no net moment, and the values are for another. The spins lie 7.2 Å or more apart and hardly couple, so they would be paramagnetic at all but the lowest temperatures.", "This is the lowest state found from seven collinear starts. The list's distances and energies, per Cu, are from rougher runs with fewer k-points, on the structure relaxed from parallel spins. With the full k-points, and relaxed only where that promised a gain, the best other state lies within 0.1 meV per Cu of it. The list leaves out further states, from +0.1 up.", "Without a U, the gap in r²SCAN of a compound with moments on an open d shell can be several times too narrow."]}}